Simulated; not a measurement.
{"material": "amorphous SiO₂/largely crystalline HfO₂ with an oxide layer of 75% Ti and 25% Ga", "family": "dipole layers between amorphous silica and largely crystalline hafnia", "design": {"dopant": "Ga", "codopant": "Ti", "share": 75}, "added_cations_1e14_per_cm2": {"Ga": 1.81, "Ti": 5.44}, "method": "Learned potentials made this structure. NEP89 quenched the two films, and PET-MAD relaxed them, and then, with every mass set to 25 u, melted the middle of the stack at 5000 K, held it at 3200 K for 4.5 ps, cooled it to 1400 K in 9 ps and then to 100 K, and relaxed it. r²SCAN at 500 eV (PAW, Γ point, dipole correction) then relaxed it for up to 12 steps, towards 0.12 eV/Å. Atoms tagged 0 stayed where the potentials put them, and those tagged 2 moved as one body. The undoped stacks' and crystalline oxides' values were calculated beforehand in the DFT code, with the same PAW files. A threshold shift is the vacuum step of a blank, which is the same stack with a layer of HfO₂, less this stack's.", "check_against_measurements": "This method missed its check: for six elements, differences between mean shifts were 0.32 V off, where 0.25 was allowed and predicting no change gives 0.44. That supports a large change's direction, and not its size. The other quantities are unchecked. No measured shift was compared for Ga. Measured with Ti alone, in other stacks: about +0.25 V for 1 nm of its oxide (Maeng et al., Applied Physics Letters 96, 082905, 2010).", "limits": "There is no silicon channel, gate metal or fixed charge, and the layer was put at the interface by hand. The potentials have no explicit long-range electrostatics. PET-MAD's energies favour large dipoles more than r²SCAN's do, so it probably exaggerates differences between layers. The slab's free faces can set its gap. The melt's height is fixed by an assumed volume for each oxide, which the added thickness mostly repeats.", "note": "This is one small glass. Its step scatters from glass to glass by 0.6 to 1.2 V, depending on the layer, so only the mean of many is a prediction. A state's shares are as the DFT code divides it among the atoms, and another division would give other shares.", "zero_of_the_shifts": "The blank only adds HfO₂ to HfO₂, which should shift nothing, yet its vacuum step lies 0.26 ± 0.05 V from that of the stack with no layer, for an unknown cause. So the zero of these shifts is unsure by about that much, and those from the blank were mostly more negative than the measured ones.", "threshold_shift_of_all_cells_V": {"mean": 0.003, "standard_error": 0.065, "cells": 126, "mean_from_the_stack_with_no_layer": 0.259}, "r2SCAN": {"vacuum_step_hafnia_less_silica_eV": -1.474, "slab_gap_eV": 3.06, "highest_filled_state_shares": {"O": 0.94, "Si": 0.0, "Hf": 0.06, "Ga": 0.0, "Ti": 0.0}, "lowest_empty_state_shares": {"O": 0.21, "Si": 0.0, "Hf": 0.06, "Ga": 0.0, "Ti": 0.72}, "threshold_shift_V": -0.47, "largest_force_left_eV_per_angstrom": 0.109, "dopants": {"Ga": {"effective_coordination_number": 3.96, "oxygen_bond_angstrom": 1.837, "share_of_its_oxygens_on_Si": 0.25, "share_of_its_oxygens_on_Hf": 0.38}, "Ti": {"effective_coordination_number": 4.29, "oxygen_bond_angstrom": 1.862, "share_of_its_oxygens_on_Si": 0.33, "share_of_its_oxygens_on_Hf": 0.5}}, "Si_O_Si_bridges": 42, "oxygens_on_one_Si": 12, "O_O_bonds": 0}, "structure_from_the_learned_potentials": {"cell_angstrom": [10.5, 10.5, 29.0], "elements": "O O O O O Si Si O Si Si Si Si O O O O O O Si O O O Si O Si Si O Si Si O O O O O O Si O O O O Si O O O O Si Si Si O O O Si Si Si O O O O O O O Si O O O Si O O Si Si O O Hf Hf O Hf Hf O Hf O O O O O Hf O O O O Hf O O Hf Hf Hf Hf Hf O Hf O O Hf Hf O O O O O O O O Hf O O Hf O Hf O O O O O Hf O O Hf O O O O O Hf O O O O Hf O Hf O O O Hf O Ga O Ti Ti Ti O O O O Ti Ti O O O Ti O O O O O O Ga O", "tags": "11100010101011010011110001001100010111001110101101010011110111000111000021212112221112111112212111112221211122222222222121111112212221112112122211111111111111111111111", "positions_angstrom": [[7.551, 0.706, 9.941], [1.216, 7.933, 9.586], [10.018, 6.397, 16.908], [3.056, 2.138, 5.363], [9.836, 2.84, 7.656], [6.588, 8.017, 8.612], [9.759, 8.46, 11.592], [6.633, 6.939, 7.408], [2.763, 8.252, 9.38], [5.746, 5.693, 6.92], [1.965, 4.384, 14.382], [9.728, 3.36, 6.101], [9.556, 9.586, 10.433], [2.837, 4.959, 13.132], [7.892, 8.933, 8.458], [2.634, 0.649, 11.192], [4.562, 0.267, 6.53], [6.863, 2.815, 7.596], [5.673, 6.262, 11.218], [2.653, 3.316, 10.968], [2.742, 3.12, 14.967], [6.257, 7.258, 10.033], [1.737, 2.535, 6.196], [1.404, 1.349, 7.273], [3.181, 6.99, 6.776], [0.575, 6.496, 9.98], [0.522, 5.616, 8.605], [4.098, 9.515, 7.397], [10.257, 2.777, 13.258], [4.572, 10.032, 12.748], [2.936, 9.624, 8.548], [5.341, 8.984, 8.286], [10.031, 4.957, 6.226], [0.718, 2.043, 12.215], [1.696, 6.51, 6.374], [1.714, 1.964, 10.968], [3.52, 8.603, 10.778], [2.92, 8.146, 13.567], [3.284, 7.019, 8.41], [5.412, 4.876, 8.282], [3.877, 10.122, 11.278], [0.733, 1.785, 9.69], [6.728, 5.014, 11.356], [1.871, 3.975, 6.965], [4.208, 5.544, 10.946], [6.883, 3.196, 6.001], [0.806, 6.695, 16.013], [2.837, 4.867, 11.5], [3.531, 8.483, 6.274], [0.392, 9.687, 18.078], [0.426, 2.668, 5.241], [1.376, 8.556, 13.718], [5.512, 3.273, 8.396], [0.095, 1.511, 8.228], [9.743, 6.978, 10.803], [8.695, 8.775, 12.729], [1.55, 5.688, 10.979], [0.746, 8.604, 12.238], [6.562, 4.777, 5.871], [5.037, 0.233, 10.331], [9.202, 9.746, 15.869], [8.596, 10.139, 9.282], [9.449, 0.382, 8.13], [4.343, 6.039, 6.196], [8.344, 2.953, 5.393], [6.191, 1.308, 10.556], [5.73, 2.719, 9.887], [5.52, 7.072, 12.629], [0.892, 5.282, 7.066], [4.426, 1.811, 6.154], [4.299, 2.592, 7.577], [5.72, 2.302, 5.306], [7.339, 1.655, 23.329], [0.236, 2.773, 19.673], [2.086, 0.511, 23.749], [0.434, 8.166, 19.631], [3.838, 1.662, 23.329], [3.54, 3.669, 17.958], [8.902, 10.372, 18.062], [2.083, 5.765, 23.757], [0.335, 2.915, 21.75], [9.086, 8.205, 23.698], [5.778, 9.11, 20.106], [0.567, 7.432, 14.606], [3.804, 2.554, 19.693], [5.59, 0.511, 23.752], [1.863, 1.519, 19.459], [3.945, 1.119, 18.174], [1.828, 0.937, 16.693], [7.312, 2.436, 19.735], [9.142, 1.46, 19.584], [0.333, 5.44, 21.942], [3.833, 6.915, 23.326], [3.726, 2.118, 16.326], [9.086, 9.572, 22.22], [5.533, 4.761, 17.912], [7.45, 7.85, 19.643], [5.472, 3.906, 19.922], [8.963, 5.232, 18.243], [1.856, 7.392, 17.054], [9.083, 5.763, 23.759], [0.335, 1.658, 23.33], [5.587, 9.576, 22.224], [9.465, 1.527, 16.975], [5.585, 5.767, 23.756], [1.596, 6.606, 19.637], [3.801, 9.282, 17.915], [0.327, 4.165, 18.204], [7.338, 0.19, 21.931], [5.585, 2.953, 23.704], [9.086, 2.95, 23.712], [2.085, 9.579, 22.22], [2.082, 8.206, 23.692], [0.335, 8.166, 21.74], [7.336, 6.912, 23.329], [0.335, 0.193, 21.934], [9.085, 4.322, 22.237], [7.345, 2.913, 21.75], [5.582, 8.207, 23.698], [1.142, 9.947, 14.511], [3.836, 8.167, 21.74], [4.658, 0.824, 15.181], [2.135, 5.26, 18.396], [2.153, 4.0, 20.092], [7.26, 9.064, 18.016], [7.68, 2.471, 16.378], [1.989, 9.479, 20.027], [7.34, 8.162, 21.742], [3.835, 5.439, 21.943], [6.09, 5.754, 16.295], [3.839, 0.193, 21.936], [5.586, 4.327, 22.234], [2.087, 2.952, 23.704], [5.588, 1.33, 19.987], [9.068, 4.055, 20.109], [6.989, 6.106, 18.765], [0.334, 6.914, 23.326], [1.733, 5.338, 15.711], [5.54, 10.273, 18.568], [9.084, 0.506, 23.75], [9.038, 9.305, 19.992], [7.338, 5.439, 21.943], [2.083, 4.326, 22.233], [3.837, 2.915, 21.747], [8.289, 8.788, 14.511], [7.484, 3.67, 18.18], [0.198, 0.513, 15.658], [7.37, 5.49, 15.14], [7.106, 3.584, 12.413], [8.109, 7.011, 14.773], [6.321, 1.758, 12.142], [9.298, 6.85, 19.45], [8.494, 4.33, 16.076], [2.193, 10.456, 18.396], [4.738, 8.274, 13.785], [8.869, 3.226, 12.552], [6.606, 4.268, 13.92], [10.093, 1.749, 14.487], [5.926, 0.589, 13.935], [6.497, 9.406, 14.291], [7.104, 1.079, 17.941], [4.012, 6.16, 18.042], [7.239, 1.56, 14.682], [0.476, 4.115, 13.812], [5.596, 3.038, 16.611], [3.708, 7.678, 17.024], [4.632, 7.831, 15.491]]}, "structure_after_r2SCAN": {"cell_angstrom": [10.5, 10.5, 29.0], "elements": "O O O O O Si Si O Si Si Si Si O O O O O O Si O O O Si O Si Si O Si Si O O O O O O Si O O O O Si O O O O Si Si Si O O O Si Si Si O O O O O O O Si O O O Si O O Si Si O O Hf Hf O Hf Hf O Hf O O O O O Hf O O O O Hf O O Hf Hf Hf Hf Hf O Hf O O Hf Hf O O O O O O O O Hf O O Hf O Hf O O O O O Hf O O Hf O O O O O Hf O O O O Hf O Hf O O O Hf O Ga O Ti Ti Ti O O O O Ti Ti O O O Ti O O O O O O Ga O", "tags": "11100010101011010011110001001100010111001110101101010011110111000111000021212112221112111112212111112221211122222222222121111112212221112112122211111111111111111111111", "positions_angstrom": [[7.507, 0.706, 9.877], [1.17, 7.937, 9.534], [10.156, 6.249, 16.999], [3.056, 2.138, 5.363], [9.836, 2.84, 7.656], [6.588, 8.017, 8.612], [9.696, 8.376, 11.56], [6.633, 6.939, 7.408], [2.722, 8.243, 9.353], [5.746, 5.693, 6.92], [1.943, 4.32, 14.361], [9.728, 3.36, 6.101], [9.47, 9.578, 10.479], [2.826, 4.912, 13.127], [7.892, 8.933, 8.458], [2.598, 0.623, 11.167], [4.562, 0.267, 6.53], [6.863, 2.815, 7.596], [5.663, 6.224, 11.176], [2.604, 3.303, 10.963], [2.646, 3.0, 14.922], [6.232, 7.268, 10.03], [1.737, 2.535, 6.196], [1.404, 1.349, 7.273], [3.181, 6.99, 6.776], [0.563, 6.492, 9.964], [0.522, 5.616, 8.605], [4.098, 9.515, 7.397], [10.225, 2.764, 13.245], [4.541, 9.946, 12.663], [2.936, 9.624, 8.548], [5.341, 8.984, 8.286], [10.031, 4.957, 6.226], [0.726, 1.992, 12.264], [1.696, 6.51, 6.374], [1.681, 1.943, 10.98], [3.462, 8.562, 10.759], [2.839, 8.103, 13.594], [3.284, 7.019, 8.41], [5.412, 4.876, 8.282], [3.828, 10.085, 11.221], [0.69, 1.783, 9.707], [6.753, 5.002, 11.249], [1.871, 3.975, 6.965], [4.202, 5.487, 10.924], [6.883, 3.196, 6.001], [0.809, 6.654, 15.956], [2.817, 4.851, 11.49], [3.531, 8.483, 6.274], [0.281, 9.438, 17.977], [0.426, 2.668, 5.241], [1.274, 8.446, 13.668], [5.512, 3.273, 8.396], [0.095, 1.511, 8.228], [9.689, 6.93, 10.725], [8.637, 8.553, 12.726], [1.554, 5.718, 10.977], [0.696, 8.496, 12.168], [6.562, 4.777, 5.871], [4.977, 0.212, 10.264], [9.081, 9.655, 15.801], [8.583, 10.14, 9.275], [9.449, 0.382, 8.13], [4.343, 6.039, 6.196], [8.344, 2.953, 5.393], [6.141, 1.264, 10.504], [5.708, 2.711, 9.89], [5.502, 6.996, 12.605], [0.892, 5.282, 7.066], [4.426, 1.811, 6.154], [4.299, 2.592, 7.577], [5.72, 2.302, 5.306], [7.237, 1.255, 23.164], [0.114, 2.371, 19.488], [1.984, 0.111, 23.583], [0.301, 7.814, 19.433], [3.736, 1.262, 23.164], [3.454, 3.357, 17.821], [8.807, 10.092, 17.94], [1.981, 5.365, 23.591], [0.233, 2.515, 21.585], [8.984, 7.805, 23.533], [5.685, 8.776, 19.948], [0.452, 7.283, 14.513], [3.71, 2.208, 19.537], [5.488, 0.111, 23.587], [1.782, 1.152, 19.326], [3.863, 0.819, 18.005], [1.745, 0.716, 16.566], [7.195, 2.12, 19.574], [9.009, 1.103, 19.517], [0.231, 5.04, 21.777], [3.731, 6.515, 23.161], [3.631, 1.883, 16.208], [8.984, 9.172, 22.055], [5.424, 4.478, 17.752], [7.334, 7.541, 19.479], [5.377, 3.567, 19.766], [8.907, 4.942, 18.151], [1.845, 7.601, 16.75], [8.981, 5.363, 23.594], [0.233, 1.258, 23.164], [5.485, 9.176, 22.058], [9.45, 1.348, 16.992], [5.483, 5.367, 23.591], [1.474, 6.275, 19.365], [3.778, 8.987, 17.846], [0.206, 3.791, 18.026], [7.236, -0.21, 21.766], [5.483, 2.553, 23.538], [8.985, 2.55, 23.547], [1.983, 9.179, 22.055], [1.98, 7.806, 23.527], [0.233, 7.766, 21.574], [7.234, 6.512, 23.163], [0.233, -0.207, 21.769], [8.983, 3.922, 22.072], [7.243, 2.513, 21.585], [5.48, 7.807, 23.533], [0.936, 9.853, 14.388], [3.734, 7.767, 21.575], [4.57, 0.654, 15.014], [1.995, 4.85, 18.221], [2.037, 3.639, 19.918], [7.17, 8.786, 17.866], [7.669, 2.271, 16.286], [1.89, 9.089, 19.853], [7.238, 7.762, 21.577], [3.733, 5.039, 21.778], [5.846, 5.439, 16.082], [3.737, -0.207, 21.771], [5.484, 3.927, 22.069], [1.986, 2.552, 23.539], [5.491, 0.996, 19.845], [8.997, 3.701, 19.947], [6.886, 5.832, 18.533], [0.232, 6.514, 23.161], [1.755, 5.278, 15.71], [5.476, 9.978, 18.424], [8.982, 0.106, 23.585], [8.932, 8.951, 19.821], [7.236, 5.039, 21.777], [1.981, 3.926, 22.068], [3.736, 2.515, 21.582], [8.199, 8.644, 14.487], [7.405, 3.41, 18.068], [0.117, 0.447, 15.586], [7.252, 5.349, 15.067], [7.11, 3.526, 12.25], [7.99, 6.922, 14.965], [6.304, 1.68, 12.086], [9.156, 6.492, 19.417], [8.39, 4.211, 16.015], [2.116, 10.083, 18.259], [4.68, 8.197, 13.741], [8.877, 3.193, 12.45], [6.588, 4.14, 13.766], [9.978, 1.79, 14.51], [5.89, 0.482, 13.822], [6.442, 9.296, 14.187], [7.037, 0.822, 17.78], [3.84, 5.846, 17.836], [7.209, 1.417, 14.585], [0.439, 4.112, 13.791], [5.538, 2.757, 16.512], [3.667, 7.417, 16.891], [4.689, 7.703, 15.426]]}, "run_times": ["melt and quench of 2 cells with the learned potential PET-MAD, 64 runs (167 atoms): 2,525 to 5,817 s each on 4 vCPUs (AMD EPYC, Intel Xeon).", "r²SCAN relaxation, 128 runs (167 atoms): 104 to 1,191 s each on 16 vCPUs (AMD EPYC, Intel Xeon).", "HSE06 single point, 4 runs (167 atoms): 773 to 1,158 s each on 16 vCPUs (Intel Xeon)."]}